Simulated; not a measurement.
{"step": "Sc(MeCp)3* + H* → Sc(MeCp)2* + MeCpH*", "abbreviations": {"MeCpH": "1-methylcyclopentadiene, C6H8", "MeCp": "methylcyclopentadienyl, C6H7"}, "face": "Al₃Sc(111)", "about": "Part of a network of reactions for the thermal atomic layer deposition of Al3Sc on itself. The slab was cut from the crystal at rev-vdW-DF2's lattice (a = 4.094 Å), and is 7.3 Å thick, with its lowest 50% of atoms held and Al and Sc outermost. In rev-vdW-DF2 it had the lowest surface energy of 9 endings of 5 low-index faces that aren't polar, each in its smallest cell, at chemical potentials midway between those of the film's equilibria with its two neighbouring solids. In rev-vdW-DF2's tests of this slab with Cl, CO and an adatom, a finer k-mesh than the energies' moved an energy of adsorption by up to 0.03 eV (2.3%), a wider cell (where the site was the same) by 0.04 eV (2.8%), and more held layers by 0.11 eV (7.6%), where the percentages are of those energies' mean size.", "method": "Plane-wave PAW DFT in our DFT code. rev-vdW-DF2 made the structures and vibrations, from starts that learned potentials proposed, and r²SCAN+rVV10, optB88-vdW and RPBE are single points on those structures. optB88-vdW is close kin to rev-vdW-DF2, so their agreement shows little, and RPBE has no dispersion, so it binds large fragments too weakly. A star marks what is adsorbed. Each fragment is alone in its cell on a clean face, where a film that grows is crowded and rough. Energies are electronic, with no zero-point energy unless they say so. The slab is Al84Sc28, with its lowest 56 atoms held, in a cell of 2.03 nm² by 27.5 Å, with a dipole correction. Its k-mesh is 2×2 shifted for structures and 2×2 shifted for energies, which are extrapolated from a Gaussian smearing of 0.2 eV. Each energy had a search for lower electronic states. rev-vdW-DF2's also tested for a magnet, and the other methods have spin only where it found one. Wavenumbers are with the slab held still, so by the reduced mass the stretch of a bond to one of its atoms is too low, by up to about half where that atom is much the lighter. Reactants and products are each at their lowest found, and apart, from runs that aren't among those timed here. For a metal complex that any cycle doses, a whole silane, H2, O2, O3 and N2O, that is only among the forms in which it lands from the gas. Atoms count as bonded within 1.22 times the sum of their covalent radii plus 0.1 Å, and hollows of different stacking aren't told apart.", "search": "The learned potential PET-MAD began 32 scans, and refined the lowest, which it also tried at 24 other places. Another learned potential climbed from 32 copies of the lowest tops. DFT tried 2 of the lowest paths, and a lower one may exist. Moves between sites and conformers are taken to be faster than the step. One calculator jumped between all these structures, which is the likely cause of any warning on its trajectory's energy.", "known_errors": ["Against 15 barriers of small molecules on Ru, Rh, Ir and NiAl, derived from measurements (three are those of functionals that match molecular beams, one of them RPBE), the mean absolute error was 0.41 eV (46% of the mean size) in rev-vdW-DF2, 0.50 (55%) in r²SCAN+rVV10, 0.35 (39%) in optB88-vdW and 0.16 (18%) in RPBE. On average rev-vdW-DF2 put the 7 from the gas 0.56 eV (77%) too low, the 5 splittings on the surface 0.29 eV (31%) too low and the 3 recombinations 0.28 eV (22%) too high. In rev-vdW-DF2, 29 differences between them of over 0.2 eV (0.87 on average) were 58% off, and 86% had the right sign. So rev-vdW-DF2 missed our pass mark (0.2 eV and 25%, with differences under 50% off and 85% right in sign). RPBE met it. Trends between faces are barely tested. No measured case had a halogen, a precursor or a large ligand, or was on Mo or a silicide.", "In all 26 whole reactions that were checked against tabulated enthalpies (of metal halides, carbonyls and RuO₄), all four methods put the way from the gaseous precursor to the film too far uphill, by a mean 1.6 to 1.9 eV a molecule (47% to 57% of the mean size). Their spread doesn't show this error, and how it's shared among the steps is unknown.", "A random 162 steps were searched again on PET-MAD alone, about three times as hard and from another seed. In rev-vdW-DF2 its top was over 0.1 eV lower (about 14% of a typical barrier) in 24, and that much higher in 11. Only 10 of the lower ones were converged saddles that lead to the products, and those were at most 0.5 eV lower.", "As a test of the program alone, VASP made r²SCAN+rVV10 single points on the same structures for 1099 steps of smaller fragments without spin. Its barriers differed from our DFT code's by a mean 0.004 eV (0.6% of their mean size), and by at most 0.03."], "outcome": "The top is a saddle that was converged on DFT's forces, with a negative curvature along its mode. DFT relaxations from its two sides gave the structures before and after it. Those could stop at 0.05 eV/Å, so either may be a shelf and no true minimum. It's the highest point of a path of several stages, not all of which DFT followed.", "top_above_the_reactants_eV": {"rev-vdW-DF2": 1.32, "r²SCAN+rVV10": 1.41, "optB88-vdW": 1.37, "RPBE": 1.44, "range": "0.12 eV, 9% of their mean size (0.09 eV without RPBE)"}, "reaction_energy_eV": {"rev-vdW-DF2": 0.02, "r²SCAN+rVV10": 0.02, "optB88-vdW": 0.16, "RPBE": 0.63, "range": "0.61 eV, 294% of their mean size (0.14 eV without RPBE)", "signs": "too near zero to tell"}, "rates": {"about": "By transition-state theory, at kT/h over the highest in free energy of the top and the two sides, with no tunnelling, diffusion or count of equivalent paths. Where two fragments meet, a constant is per site, and is to be multiplied by both coverages. The adsorbate's atoms vibrate harmonically on a rigid slab, with imaginary modes and those under 50 cm⁻¹ raised to that, which understates the entropy of what is loosely bound.", "°C": [200, 300, 400], "forward": {"rev-vdW-DF2_zero_point_change_to_the_top_eV": -0.04, "rev-vdW-DF2_prefactor_over_the_top_at_300_°C_per_s": "7.1e+12", "log10_rate_constant_per_s": {"rev-vdW-DF2": [-0.8, 1.6, 3.3], "r²SCAN+rVV10": [-1.7, 0.9, 2.7], "optB88-vdW": [-1.3, 1.2, 2.9], "RPBE": [-2.0, 0.6, 2.5], "range": [1.2, 1.0, 0.8], "range_without_RPBE": [0.9, 0.7, 0.6]}}, "backward": {"rev-vdW-DF2_zero_point_change_to_the_top_eV": -0.1, "rev-vdW-DF2_prefactor_over_the_top_at_300_°C_per_s": "3.9e+13", "log10_rate_constant_per_s": {"rev-vdW-DF2": [0.8, 3.1, 4.7], "r²SCAN+rVV10": [-0.2, 2.3, 4.0], "optB88-vdW": [1.7, 3.8, 5.3], "RPBE": [6.0, 7.4, 8.4], "range": [6.2, 5.1, 4.4], "range_without_RPBE": [1.9, 1.5, 1.3]}}}, "in_rev-vdW-DF2": {"apart": {"Sc(MeCp)3*": "C to 1 Sc (×5)", "H*": "H to 2 Al and 1 Sc", "Sc(MeCp)2*": "Sc to 3 Al and 1 Sc; C to 1 Sc (×5)", "MeCpH*": "C to 1 Sc (×2); C to 1 Al and 1 Sc (×2)"}, "along_the_path": {"before": {"eV_against_the_top_on_the_structures_mesh": -0.88, "parting_Sc1–C24_Å": 2.5, "forming_C20–H41_Å": 2.52, "bonded": "C to 1 Sc (×5); H to 2 Al and 1 Sc"}, "top": {"eV_against_the_top_on_the_structures_mesh": 0.0, "parting_Sc1–C24_Å": 2.46, "forming_C20–H41_Å": 1.31, "bonded": "C to 1 Sc (×5); H to 1 Sc"}, "after": {"eV_against_the_top_on_the_structures_mesh": -0.08, "parting_Sc1–C24_Å": 2.43, "forming_C20–H41_Å": 1.16, "bonded": "C to 1 Sc (×4); C to 1 Al and 1 Sc; H to 1 Sc"}}, "at_the_top": {"bonds_to_the_slab_Å": {"C19–Sc(s)": [2.69], "C20–Sc(s)": [2.44], "C22–Sc(s)": [2.38], "C24–Sc(s)": [2.57], "C26–Sc(s)": [2.64], "H41–Sc(s)": [2.03]}, "own_bonds_Å": {"Sc1–C6": 2.49, "C2–C6": 1.5, "Sc1–C7": 2.46, "C6–C7": 1.42, "Sc1–C9": 2.44, "C7–C9": 1.42, "Sc1–C11": 2.46, "C9–C11": 1.42, "Sc1–C13": 2.48, "C6–C13": 1.42, "C11–C13": 1.42, "C15–C19": 1.49, "C19–C20": 1.48, "C20–C22": 1.49, "Sc1–C24": 2.46, "C22–C24": 1.46, "Sc1–C26": 2.62, "C19–C26": 1.4, "C24–C26": 1.45, "Sc1–C32": 2.49, "C28–C32": 1.5, "Sc1–C33": 2.45, "C32–C33": 1.42, "Sc1–C35": 2.44, "C33–C35": 1.42, "Sc1–C37": 2.46, "C35–C37": 1.42, "Sc1–C39": 2.48, "C32–C39": 1.42, "C37–C39": 1.42, "C20–H41": 1.31}, "bader_charge_e": -0.52, "bader_charges_e": {"Sc1": 1.67, "C2": 0.01, "C6": -0.12, "C7": -0.15, "C9": -0.16, "C11": -0.17, "C13": -0.16, "C15": 0.02, "C19": -0.09, "C20": -0.12, "C22": -0.29, "C24": -0.33, "C26": -0.24, "C28": 0.03, "C32": -0.12, "C33": -0.16, "C35": -0.15, "C37": -0.17, "C39": -0.14}, "work_function_eV": {"clean": 4.43, "with_it": 3.35}, "d_band_centre_of_the_bonded_atoms_when_clean_eV": 1.96, "largest_move_of_a_slab_atom_Å": 0.56, "wavenumbers_cm-1": "407i 29 34 43 52 54 63 67 79 90 107 112 116 130 136 152 164 171 189 240 244 258 308 316 321 324 332 339 356 368 409 481 596 598 603 608 613 624 625 630 683 743 761 766 769 784 790 809 825 839 841 844 864 873 878 906 923 926 940 953 958 962 984 1004 1013 1020 1021 1025 1030 1038 1041 1056 1061 1110 1173 1199 1221 1222 1228 1231 1254 1289 1329 1342 1347 1359 1361 1371 1382 1385 1393 1396 1409 1419 1419 1436 1443 1447 1449 1478 1478 1480 2879 2893 2906 2931 2939 2971 2974 2977 2998 3008 3015 3070 3096 3109 3114 3117 3126 3131 3143 3148 3168", "structure_Å": "Sc1 0.00 0.00 4.80; C2 -0.93 -3.15 3.54; H3 -1.82 -3.30 4.17; H4 -0.58 -4.15 3.22; H5 -1.25 -2.61 2.63; C6 0.16 -2.43 4.28; C7 0.28 -2.28 5.69; H8 -0.43 -2.66 6.42; C9 1.47 -1.56 5.97; H10 1.85 -1.31 6.96; C11 2.10 -1.27 4.73; H12 3.05 -0.75 4.60; C13 1.29 -1.80 3.70; H14 1.50 -1.75 2.63; C15 2.18 3.46 3.36; H16 1.98 3.83 4.39; H17 2.29 4.35 2.72; H18 3.14 2.92 3.37; C19 1.06 2.59 2.90; C20 -0.27 3.10 2.52; H21 -0.70 3.97 3.04; C22 -1.12 1.91 2.26; H23 -2.19 1.93 2.46; C24 -0.29 0.73 2.48; H25 -0.55 -0.29 2.17; C26 1.06 1.20 2.73; H27 1.96 0.58 2.76; C28 -3.44 0.52 4.51; H29 -3.89 1.46 4.14; H30 -4.22 -0.04 5.04; H31 -3.17 -0.07 3.62; C32 -2.28 0.80 5.42; C33 -1.81 -0.06 6.45; H34 -2.26 -1.01 6.73; C35 -0.69 0.56 7.08; H36 -0.12 0.15 7.92; C37 -0.45 1.79 6.43; H38 0.32 2.51 6.68; C39 -1.43 1.94 5.41; H40 -1.54 2.79 4.75; H41 -0.04 3.79 1.43; Sc(s) 0.30 2.08 0.37"}}, "notes": ["Sc(MeCp)3* is taken as it lands from the gas, with no full bond from its Sc to the slab. A form with one may be much lower, and may be the one in which it lands on another face.", "Whatever has over nine atoms other than H is in a wider cell than the rest. Each energy is taken against its own cell's clean slab."], "run_times": ["a search for a fragment's poses with the learned potential PET-MAD (152 atoms): 3,182 s on 16 vCPUs (AMD EPYC).", "a search for a step's saddles with the learned potential PET-MAD (153 atoms): 5,271 s on 16 vCPUs (AMD EPYC).", "rev-vdW-DF2 search for a saddle and its ends in our DFT code, with the learned potential PET-MAD choosing the steps (153 atoms): 1,503 s on 16 vCPUs (AMD EPYC).", "rev-vdW-DF2 relaxation of a slab in our DFT code (112 atoms): 53 s on 16 vCPUs (AMD EPYC).", "rev-vdW-DF2 single point on a slab in our DFT code, with a search for lower electronic states, 3 runs (112 to 153 atoms): 47 to 405 s each on 16 vCPUs (AMD EPYC).", "r²SCAN+rVV10 single point on a slab in our DFT code, with a search for lower electronic states, 2 runs (112 to 153 atoms): 113 to 153 s each on 16 vCPUs (AMD EPYC).", "optB88-vdW single point on a slab in our DFT code, with a search for lower electronic states, 2 runs (112 to 153 atoms): 37 to 49 s each on 16 vCPUs (AMD EPYC).", "RPBE single point on a slab in our DFT code, with a search for lower electronic states, 2 runs (112 to 153 atoms): 36 to 37 s each on 16 vCPUs (AMD EPYC).", "searches for saddles and their ends with a learned potential, and not DFT (153 atoms): 32 s on one shared H100.", "rev-vdW-DF2 force constants of an adsorbate by finite differences in our DFT code, 7 runs (153 atoms): 834 to 1,717 s each on 16 vCPUs (AMD EPYC, Intel Xeon)."]}